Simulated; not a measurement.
{"formula": "NaSr3RuO6", "space_group": "R-3c", "property": "magnetocrystalline anisotropy and orbital moments", "method": {"name": "r²SCAN with spin–orbit coupling, in the projected form, by second variation, without the spins' canting", "program": "dft", "known_error": "On insulators with first-row d³ or high-spin d⁵ ions in our tests, it missed the measured anisotropy by up to 0.35 meV per magnetic atom. On eight of those in the DFT code, second variation missed by up to 0.13 meV, which was half of that crystal's measured value, and gave the wrong sign for one with a tiny anisotropy. r²SCAN has no unique form for spins that can tilt. On 60 random magnets with small cells, in the DFT code but with older PAW data and coarser k-meshes, the spin–orbit part in its multicollinear form, which we trust less, differed from the projected form's by a median of 21%, and had the other sign for 6."}, "notes": ["With 4d and 5d ions we have set three insulators against measurements, whose sizes are uncertain by a factor of two or three. For SrRu₂O₆ and NaOsO₃ r²SCAN gave the measured easy axis, but a smaller size, by up to about five times, or fifteen with canting left out. For (NH₄)₂ReF₆, with rubidium standing in for its ammonium, it gave about twice the size that a powder's susceptibility suggests, and the other sign.", "The anisotropy is for 0 K, and includes the dipolar energy. We haven't tested the orbital moments against measurements.", "The remaining notes are on the crystal's structure and ground state.", "r²SCAN can choose the wrong magnetic order, or give one to a crystal that really has none."], "caution": "Some of these results are doubtful; see the notes after them.", "structure": {"cell": {"a": 9.632, "c": 11.511}, "sites": [["Na", "6a", 0, 0, 0.25], ["Sr", "18e", 0.3581, 0, 0.25], ["Ru", "6b", 0, 0, 0], ["O", "36f", 0.0229, 0.1774, 0.4005]], "relaxed_in": "r²SCAN", "starting_structure": "a measured one from the Crystallography Open Database"}, "values": {"anisotropy_constant_MJ_per_m3": -0.1, "anisotropy_energy_meV_per_magnetic_atom": -0.1, "easy_plane_at_right_angles_to": "c", "direction_is_clear_of_the_known_error": false, "orbital_moments_μB": {"spins along c": {"Ru": -0.011, "O": 0.004}, "spins along a": {"Ru": -0.01, "O": 0.004}}}, "ground_state": {"method": "r²SCAN", "program": "dft", "energy_above_hull_meV_per_atom": 0, "magnetic_order": "antiferromagnetic"}, "notes_on_the_results": {"notes": ["In the calculated order, spins are opposed in all of the Ru–Ru pairs at 5.76 Å and in all at 5.88 Å. The real crystal's pattern can be another.", "Spin–orbit coupling is added to the collinear state by second variation. In r²SCAN the spin moments within atomic spheres are Ru ±1.58, O ±0.11 μB. Without spin–orbit coupling, and on a rough k-mesh, the gap is about 1.6 eV.", "The spins come out lying in the plane at right angles to c. Along c they cost 0.100 meV per magnetic atom more, so K = −0.104 MJ/m³. In our tests on insulators semilocal functionals have missed by as much as this K, so which direction is easiest is in some doubt.", "In meV per magnetic atom, the energy along a less that along c is made of −0.100 from spin–orbit coupling in second variation and +0.000 from the dipolar fields between the atoms (without a sample's shape). Half the change in each element's spin–orbit energy is Na +0.001, Sr −0.012, Ru −0.079, O −0.004. That splits what two elements cause together equally between them, and would add up to the first part if second order were exact.", "Orbital moments are means over a site's atoms, projected on orthogonalised (Löwdin) atomic orbitals, in second variation, and positive where parallel to the atom's spin.", "The dipolar part is summed over the spin density of the run without spin–orbit coupling. It leaves out each atom's field on itself, taking an atom to be all the points that lie nearest to it.", "In its projected form, r²SCAN sees the spin density only along the direction that is being tested, so a tilt of the spins away from that direction has no exchange field. Symmetry lets the spins cant when they lie along some of these directions. The projected form leaves out the energy of that canting, which can exceed the whole anisotropy, and reverse its sign. Second variation in the multicollinear form, which includes canting but can also give an ion a false anisotropy, above all one of spin ½, would make the whole energy along a less that along c −0.092 meV per magnetic atom, in place of −0.100.", "The finest k-mesh has 256 points, with a smearing of 0.05 eV. The directions are compared by their free energies at that smearing. The PAW data and the cutoff, of 594 eV, are the defaults of the DFT code.", "The remaining notes are on the crystal's structure and ground state.", "Without a U, the gap in r²SCAN of a compound with moments on an open d shell can be several times too narrow.", "The ground state leaves out spin–orbit coupling, which is strong on Ru, and can change or remove the moments, and with them the order and any gap."]}, "run_times": {"this_property": ["r²SCAN single point (22 atoms, 32 k-points, spin-polarised): 27 s on 4 vCPUs (Intel Xeon).", "NumPy and SciPy, dipolar sum over the spin density: 32 s on 4 vCPUs (Intel Xeon).", "r²SCAN single point with force-theorem magnetic anisotropy, continued from the converged state, 3 runs (22 atoms, 32 k-points, spin-polarised): from 73 s to 4.4 min (256-point k-mesh for the non-self-consistent bands) on 4 vCPUs (Intel Xeon), summing to 9.1 min.", "Together these used 40 vCPU-minutes."]}}